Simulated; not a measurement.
{"formula": "KInSbH", "space_group": "R3m", "property": "refractive index and optical absorption", "method": {"name": "r²SCAN+rVV10 by independent particles, moved to HSE06's gap, without excitons, local fields, phonons or spin–orbit coupling", "program": "dft", "known_error": "In our tests on 54 crystals with direct gaps over 1.2 eV, it missed the refractive index measured below the gap by 3% on average, while Abbe numbers were about a quarter too high, and absorption near the edge was often only half the measured."}, "notes": ["If p, d or f levels of Sb form a band edge, spin–orbit coupling mixes them, which can shrink the spread between polarisations.", "The onsets share the error of HSE06's gap. In our tests on 150 semiconductors to which it gave 1 to 4 eV, HSE06 missed the measured gap by 0.3 eV on average, and was up to about 1 eV too narrow in ionic ones.", "Coordinates of k are in the reciprocal axes of the conventional cell.", "The remaining notes are on the crystal's structure and ground state.", "The gap in r²SCAN+rVV10 is typically 20 to 30% too narrow, by our tests.", "With spin–orbit coupling a gap in r²SCAN+rVV10 is usually too narrow, so it needn't be nearer the real one than the gap without."], "caution": "Some of these results are doubtful; see the notes after them.", "values": {"refractive_index_at_long_wavelengths": 2.74, "electronic_permittivity": 7.53, "refractive_index_at_589_nm": 3.12, "refractive_index_at_589_nm_by_polarisation": {"across c": 3.35, "along c": 2.63}, "birefringence_at_long_wavelengths": 0.537, "birefringence_at_589_nm": 0.72, "abbe_number": null, "onset_of_direct_absorption_at_1_per_μm_eV": 1.56, "onset_above_band_gap_eV": 0.03, "onset_of_direct_absorption_at_10_per_μm_eV": 1.98, "direct_absorption_at_589_nm_per_μm": 11, "efficiency_of_an_ideal_solar_cell_0.5_μm_thick_by_direct_absorption_percent": 30.3}, "structure": {"cell": {"a": 4.543, "c": 19.223}, "sites": [["K", "3a", 0, 0, 0], ["In", "3a", 0, 0, 0.4807], ["Sb", "3a", 0, 0, 0.2019], ["H", "3a", 0, 0, 0.386]], "relaxed_in": "r²SCAN+rVV10", "starting_structure": "a calculated one from the Alexandria database"}, "ground_state": {"method": "r²SCAN+rVV10", "program": "dft", "energy_above_hull_meV_per_atom": 24, "magnetic_order": "none"}, "notes_on_the_results": {"notes": ["Every transition is moved up by 0.28 eV, which makes the least direct gap 1.54 eV, as in HSE06. That is also its band gap, to within 0.02 eV.", "The transition across r²SCAN+rVV10's least direct gap, at the zone-boundary point k = (0, 0, 1.5), is allowed: its Kane energy 2|p|²/m is 11.89 eV, as a mean over polarisations (18 across c and 0.00 along c). That is summed over the 2 transitions within about 0.03 eV of the lowest.", "Some polarisation reaches 1 per μm at 1.55 eV, and at 2.25 eV all of them do, a spread of 0.70 eV. By axis, it is first reached at 1.55 eV across c and 2.25 eV along c.", "Up to 9 eV, the mean ε₂, smoothed by 0.1 eV, has peaks of 15 at 3.5 eV and 7.7 at 6.1 eV.", "Light of 589 nm lies above the direct gap, so the index there is the real part of a complex one, which we haven't tested and which can change fast with the wavelength. The mean index doesn't rise from 656 nm to 486, where it is 3.26 and 3.25, so it has no Abbe number.", "Sunlight (AM1.5G) offers 28.1 mA/cm² above the band gap of 1.53 eV, of which a film 500 nm thick on a mirror, with no reflection at its front, absorbs 26.7. With only the radiative loss of a perfect absorber with that gap, a film's efficiency would be 30.3%.", "Spin–orbit coupling, which is left out, narrows the least direct gap by 0.24 eV, and may move the onsets by as much.", "The remaining notes are on the crystal's structure and ground state.", "The crystal lies 24 meV per atom above another structure of this formula, one from our own calculations in space group P3m1."]}, "run_times": {"this_property": ["HSE06 single point with band energies (4 atoms, 196 k-points, bands at 1 k-point): 16 s on 16 vCPUs (Intel Xeon).", "r²SCAN+rVV10 single point with independent-particle optics (4 atoms, 196 k-points, 40 bands, k·p interpolation between the k-points): 23 s on 4 vCPUs (Intel Xeon).", "r²SCAN+rVV10 single point with independent-particle optics (4 atoms, 196 k-points, 1 k-point for the optics, 8 empty bands): 19 s on 4 vCPUs (Intel Xeon).", "Together these used 7.1 vCPU-minutes."]}}